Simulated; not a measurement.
{"formula": "BaNdGaO4", "space_group": "P2_12_12_1", "property": "point defect", "of": {"defect": "Ba vacancy"}, "method": {"name": "DD-RSH-CAM supercell at one k-point, with the atoms held where r²SCAN left them after a search in PBEsol, and corrected for its size", "program": "VASP 6.6.1, with our DFT code for the band gap and the permittivities, and pydefect 0.10.1 for the correction"}, "notes": ["Charges from +4 to −2 were calculated, in a supercell of 112 atoms whose images lie 12.2 Å apart. There, at one mean-value k-point, away from Γ, VASP relaxed 59 defect structures with PBEsol, and then, with r²SCAN, the best at each charge that the defect held. A relaxation stops, often at its first step in the second functional, once it is predicted to gain under 4 meV more in the first or 8 meV in the second, and that gain is counted. One that runs out of steps may have up to 50 meV left. The size correction (after Kumagai and Oba) uses a static permittivity of 17.2 to 19.2 by axis.", "VASP then ran DD-RSH-CAM on five of the defect's structures and on the perfect cell, with the atoms held. Those are the states that were stable in r²SCAN or might become so, and the hybrid hasn't tested any other charge. The valence-band top is the perfect cell's highest level, moved by r²SCAN's step from its k-point to the true top, and the gap of 6.7 eV is DD-RSH-CAM's by our DFT code. The 4f electrons of Nd are held in the core, so any band edge, level or trapping that they would bring is left out. DD-RSH-CAM's share of exact exchange falls from 100% at short range to 25% at long range, which is the inverse of the crystal's electronic permittivity, and is half way between at 0.3 Å.", "At a charge of 0 or above, the vacancy's holes can bond the anions around it in many ways. So further starting structures brought those anions together, or moved one towards the empty site. The most promising new structures, if any, were also relaxed in r²SCAN, and count where it finds them clearly lower. A still lower one isn't ruled out.", "Only the nearest neighbours are listed, so longer bonds may be left out.", "The remaining notes are on the crystal's structure and ground state.", "Nd is calculated as trivalent, with its 4f electrons held in the core, so their moment and levels are left out. Its PAW file is pslibrary's, regenerated with an added f projector that was set by agreement with VASP.", "The gap in r²SCAN is usually too narrow, but the 4f levels that are left out, above all Pr's and Tb's, can really lie inside a wide gap, and make the real one narrower still."], "caution": "Some of these results are doubtful; see the notes after them.", "values": {"host_band_gap_eV": 6.75, "stable_charges": [2, 0, -2], "further_charges_may_be_stable": true, "transition_levels": [{"charges": "+2/0", "above_valence_band_eV": 1.46, "below_conduction_band_eV": 5.29}, {"charges": "0/-2", "above_valence_band_eV": 2.29, "below_conduction_band_eV": 4.46}]}, "structure": {"cell": {"a": 5.861, "b": 7.113, "c": 9.942}, "sites": [["Ba", "4a", 0.0058, 0.0797, 0.4211], ["Nd", "4a", 0.0136, 0.2476, 0.7996], ["Ga", "4a", 0.0134, 0.5347, 0.4172], ["O", "4a", 0.0009, 0.9017, 0.9227], ["O", "4a", 0.1648, 0.7504, 0.4707], ["O", "4a", 0.2436, 0.4469, 0.3036], ["O", "4a", 0.2445, 0.9859, 0.183]], "relaxed_in": "r²SCAN", "starting_structure": "a measured one from the Crystallography Open Database"}, "ground_state": {"method": "r²SCAN", "program": "our DFT code", "energy_above_hull_meV_per_atom": 0, "magnetic_order_without_4f_moments": "none"}, "notes_on_the_results": {"notes": ["As the Fermi level rises through the gap, the defect's charge goes from +2 to 0, then −2. (+2/0) lies 1.46 eV above the valence-band top and 5.29 eV below the conduction-band bottom. It takes more than one electron at once (negative U), and there the charge +1 lies 0.87 eV higher. (0/−2) lies 2.29 eV above the valence-band top and 4.46 eV below the conduction-band bottom. It takes more than one electron at once (negative U), and there the charge −1 lies 0.27 eV higher.", "Counting from the valence-band top, the study from r²SCAN's energies, in HSE06's gap of 5.5 eV, has (+2/0) at 0.34 eV; (0/−1) at 1.15 eV; (−1/−2) at 1.20 eV. That puts (+2/0) 5.14 eV, (0/−1) 4.33 eV and (−1/−2) 4.27 eV below HSE06's conduction-band bottom. That study's energy at a charge of −1 isn't plain r²SCAN's, whose self-interaction tends to spread a carrier. The trapped hole's energy is taken from its orbital, as calculated in the same structure without that carrier.", "At a charge of −2, its 7 nearest O (at first 2.57 to 3.02 Å away) move about 0.15 Å outwards. At a charge of 0, one O atom nearby moves 1.6 Å, and then has 1 O at 1.51 Å. At a charge of +2, one O atom nearby moves 1.7 Å, and then has 1 O at 1.51 Å, while 2 other O atoms move 1.0 to 1.6 Å, and 4 atoms have between them formed 2 O–O bonds of 1.51 Å.", "At a charge of 0, DD-RSH-CAM leaves a force of 1.5 eV/Å, net of any in the perfect cell, on an atom, so that state might gain up to some tenths of an eV by relaxing. With self-interaction taken out, the study in r²SCAN traps a hole 1.20 eV from the valence-band top, at a charge of −1. Methods can differ by half an eV or more on such a carrier, even on one structure.", "The study in r²SCAN has these doubts, which the hybrid hasn't tested. With the Fermi level at the valence-band top, Nd on Ba's site and a distant vacancy of Nd together cost 1.5 eV less, so there this vacancy may turn into such a pair.", "In the study in r²SCAN, the last hole at a charge of +2 is bound hardly more deeply, if at all, than one that traps itself in the perfect crystal, which gains 0.59 eV with its self-interaction avoided. So it may belong or pass to the host, and that charge may not be stable. In our tests on nine oxides of Zn, Cd or main-group metals, DD-RSH-CAM's gap was always wider than the measured one, by 0.7 eV on average. So this gap may be too wide, and levels may lie nearer one edge or both than is given."], "on_the_method": {"known_error": "This sort of defect wasn't checked systematically, but donors' levels deeper than 0.1 eV were 0.4 eV from measured ones on average, and anion vacancies' 0.2 eV."}}, "run_times": {"this_property": ["Our DFT code, r²SCAN DFPT permittivity and Born charges with their ground state (28 atoms, 24 k-points, 96-point k-mesh for the field's response in a reduced basis): 2.1 min on 16 vCPUs (AMD EPYC).", "Our DFT code, RPA@r²SCAN dielectric matrix at one q-point with its ground state (28 atoms, 2 k-points, 1,729 empty bands, 150 eV screening cutoff): 2.1 min on 16 vCPUs (Intel Xeon).", "Our DFT code, DD-RSH-CAM single point (28 atoms, 18 k-points): 97 s on 16 vCPUs (AMD EPYC).", "Our DFT code, DD-RSH-CAM's screened stand-in single point with band energies (28 atoms, 18 k-points, bands at 2 k-points): 2.5 min on 16 vCPUs (AMD EPYC).", "Our DFT code, r²SCAN single point (28 atoms, 24 k-points): 18 s on 4 vCPUs (AMD EPYC).", "Our DFT code, HSE06 single point with band energies (28 atoms, 18 k-points, bands at 2 k-points): 4.8 min on 16 vCPUs (Intel Xeon).", "Our DFT code, r²SCAN single point with band energies (28 atoms, 60 k-points, bands at 4 k-points): 39 s on 4 vCPUs (AMD EPYC).", "Our DFT code, r²SCAN DFPT Γ-point phonons, permittivity and Born charges with their ground state (28 atoms, 24 k-points, 96-point k-mesh for the field's response in a reduced basis): 17 min on 16 vCPUs (AMD EPYC).", "pydefect, finite-size charge corrections, 51 runs: 2 to 8 s each on 4 vCPUs, summing to 2.6 min.", "Its runs, timed or not, include those on the perfect crystal, and the semilocal search for the defect's structures."]}}